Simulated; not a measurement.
{"formula": "Sr5Ge2As", "space_group": "I4/mcm", "property": "magnetic moments under pressure", "method": {"name": "r²SCAN, from cells of slightly less and more volume with the shape and atoms relaxed, at 0 K", "program": "dft", "known_error": "In our tests of r²SCAN on three strongly magnetic metals, the net moment's fall with pressure was within 12% of the measured one in two of them, but three times too small in YFe₂, and in 29 crystals whose d ln m/d ln V was 1 or more, another meta-GGA found no magnetic order in half, and typically differed by a factor of two in the rest."}, "caution": "The crystal's structure or ground state is in some doubt; see the notes after the results.", "values": {"log_moment_slope_with_log_volume": -0.16, "hydrostatic_bulk_modulus_GPa": 34.6}, "structure": {"cell": {"a": 8.181, "c": 15.274}, "sites": [["Sr", "4c", 0, 0, 0], ["Sr", "16l", 0.1726, 0.6726, 0.1436], ["Ge", "8h", 0.3849, 0.8849, 0], ["As", "4a", 0, 0, 0.25]], "relaxed_in": "r²SCAN", "starting_structure": "a calculated one from the Alexandria database"}, "ground_state": {"method": "r²SCAN", "program": "dft", "energy_above_hull_meV_per_atom": 26, "magnetic_order": "ferromagnetic", "kind_of_order_is_decided_in_this_method": false}, "notes_on_the_results": {"notes": ["With 2% less and more volume (steps of 0.02 in ln V), and the shape and atoms relaxed, in the same magnetic order, the pressure changes by +0.72 and −0.66 GPa, which is a bulk modulus of 34.6 GPa. Each 1% of volume changes a by 0.27% and c by 0.46%.", "The integral of the spin density's size, which is 0.12 μB per atom, changes by +0.30% when squeezed and by −0.33% when stretched, so d ln m/d ln V is −0.16. The net moment changes by +0.002 and −0.002 μB per formula unit.", "The remaining notes are on the crystal's structure and ground state.", "The magnetic order is undecided, since a rougher run with opposed spins, which are slight within the atomic spheres, ended near or below parallel spins and wasn't followed up. DFT often gives a metal weak moments that the real one lacks, so this one's may not be real."]}, "run_times": {"this_property": ["r²SCAN relaxation in a fixed cell, 5 runs (16 atoms, 200 k-points, spin-polarised): from 25 s (2 steps) to 59 s (3 steps) on 16 vCPUs (Intel Xeon), summing to 3.0 min."]}}